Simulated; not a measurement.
{"material": "amorphous Al₄₀Si₃₀Y₃₀ oxide", "nominal_atomic_percent": {"Al": 15.09, "O": 62.26, "Si": 11.32, "Y": 11.32}, "how_its_cells_were_made": "The learned potential PET-MAD-S 1.6 cooled 6 melts of about 98 atoms (starting temperature 3700 to 4100 K) at 82 to 91 K/ps, with its pressure corrected to DFT's, to 45% of their starting temperature, and then to 300 K in a few ps. VASP, in r²SCAN+rVV10 without spin, then relaxed each glass's atoms and volume at 0 K. Springs kept the hot anions from pairing. So fast a quench leaves more disorder than a real glass has, and the composition may really crystallise or unmix.", "cell": "Number 1 of 6. One cell's values scatter about the glass's.", "atoms_in_the_cell": {"Al": 15, "O": 61, "Si": 11, "Y": 11}, "structure": {"method": "A learned potential's quench, last relaxed in r²SCAN+rVV10 by our DFT code.", "cubic_cell_side_angstrom": 10.803, "positions_angstrom": {"Al": [[7.93, 8.21, 3.67], [4.43, 8.54, 5.7], [7.23, 10.29, 5.7], [3.33, 2.47, 0.34], [0.71, 1.04, 1.17], [0.31, 6.37, 5.98], [0.73, 2.24, 5.52], [0.98, 8.56, 10.79], [3.9, 4.77, 2.33], [9.76, 3.77, 1.61], [5.16, 5.85, 7.48], [9.4, 1.13, 7.13], [5.25, 2.37, 4.1], [10.79, 5.7, 9.91], [9.54, 4.2, 7.14]], "O": [[7.59, 7.22, 5.17], [3.83, 4.12, 0.68], [2.25, 5.09, 2.61], [8.53, 9.06, 10.06], [1.39, 3.59, 4.68], [0.02, 8.03, 6.42], [4.78, 2.15, 10.17], [4.17, 8.13, 9.05], [3.6, 5.37, 8.05], [0.52, 7.68, 1.47], [5.61, 7.54, 6.91], [4.46, 10.22, 10.53], [10.37, 2.64, 6.88], [7.8, 3.46, 4.96], [7.97, 6.98, 8.01], [0.09, 7.49, 9.69], [10.47, 1.05, 4.79], [3.8, 1.34, 4.14], [6.57, 5.17, 0.82], [9.5, 7.35, 3.53], [4.51, 6.38, 1.86], [4.09, 7.39, 4.51], [2.98, 9.48, 6.05], [9.74, 4.95, 0.33], [6.48, 1.59, 3.17], [5.04, 3.87, 3.23], [6.08, 7.75, 0.41], [1.79, 1.73, 10.72], [1.72, 5.3, 9.72], [2.77, 8.08, 0.37], [7.9, 9.86, 4.16], [3.65, 9.82, 2.78], [8.99, 1.19, 8.85], [7.81, 3.61, 7.53], [10.57, 10.61, 7.45], [7.05, 6.96, 2.75], [9.66, 5.33, 5.81], [7.72, 9.16, 7.0], [8.19, 3.57, 2.38], [9.77, 5.0, 8.65], [1.72, 0.74, 2.52], [7.43, 2.75, 10.33], [5.99, 4.93, 6.31], [10.46, 4.63, 3.02], [5.52, 9.96, 5.73], [10.23, 2.09, 1.63], [1.16, 6.3, 4.46], [5.6, 2.41, 5.89], [8.02, 0.97, 6.08], [3.82, 0.58, 8.37], [1.91, 9.7, 9.58], [1.14, 5.37, 7.13], [8.18, 0.47, 0.5], [1.85, 1.15, 6.32], [9.15, 9.18, 1.95], [5.84, 5.94, 9.11], [2.16, 3.12, 8.28], [0.73, 9.06, 3.55], [4.04, 1.58, 1.68], [6.48, 0.39, 9.25], [10.74, 10.27, 0.35]], "Si": [[6.79, 3.53, 6.23], [1.12, 4.85, 3.73], [2.11, 4.7, 8.2], [6.12, 6.58, 1.5], [4.89, 0.68, 9.56], [9.1, 9.92, 0.5], [3.31, 0.57, 2.74], [7.28, 7.59, 6.67], [10.45, 8.3, 2.65], [3.36, 9.11, 10.02], [7.8, 1.25, 9.88]], "Y": [[3.88, 6.1, 10.27], [6.42, 8.38, 9.29], [6.22, 2.95, 1.43], [8.58, 1.6, 3.73], [7.76, 4.84, 9.62], [8.44, 5.3, 3.93], [2.79, 7.84, 2.96], [9.78, 8.63, 8.16], [0.87, 9.95, 5.53], [3.98, 0.66, 6.21], [1.51, 1.07, 8.55]]}}, "density": {"method": "The volume that VASP's r²SCAN+rVV10 gave after the learned potential's quench.", "known_error": "It was 4% from the measured density (root mean square) in 45 oxide glasses and dense films.", "g_per_cm3": 3.51}, "thermal_conductivity": {"method": "Calculated by the harmonic theory of Allen and Feldman, in r²SCAN+rVV10 without spin, by our plane-wave PAW DFT code. That relaxed the cell's atoms again at its volume, to 0.003 eV/Å, and found its force constants by perturbation theory, at 500 eV and Γ. They were interpolated to 4×4×4 wavevectors, with the long-ranged forces of the Born charges. A mode's diffusivity sums its couplings to the others by the heat flux, and we gave that sum's delta function a Gaussian's standard deviation of 1.4 meV, which is four spacings of the lower half of the modes. The modes have Bose–Einstein statistics, and the structure is frozen at every temperature. Anharmonicity, the long free paths of sound waves, any electrons' heat and a film's interfaces are left out.", "known_error": "It usually reads low, and it failed its check on films. For about 55 bulk oxide glasses at room temperature, it gave a median 0.8 of the measured value, and 0.65 to 1.1 for eight in ten. About a quarter of those were measured as diffusivities, which we multiplied by our own heat capacities. For 19 oxide and nitride films the median was 0.8 too, but that range was 0.5 to 1.6, and it predicted the changes between one laboratory's films no better than assuming none. In–Zn and In–Ga–Zn oxides read 0.45 to 0.75, and no oxide of Hf or Zr could be checked. Other temperatures are nearly unchecked, and the cold values can be much lower still, as Si₃N₄'s was at 100 K.", "at_300_k_w_per_m_k": 0.876, "along_x_y_and_z_at_300_k_w_per_m_k": [0.93, 0.82, 0.878], "by_temperature_w_per_m_k": {"100 K": 0.44, "150 K": 0.612, "200 K": 0.731, "250 K": 0.815, "300 K": 0.876, "400 K": 0.956, "500 K": 1.0, "600 K": 1.03}}, "dielectric_response": {"method": "Perturbation theory in r²SCAN+rVV10 by our DFT code, on a shifted 2×2×2 mesh, with the ions' part from the harmonic modes at Γ. One soft mode can dominate that part in a cell.", "known_error": "These weren't themselves checked against measurements. In 356 oxide cells both constants were a median 2% above those of a method in VASP, whose static constant erred by about 25% against measured oxides. That one was 1.6 to 1.8 times too high for five of nine films with much La or Zr, and only 0.4 to 0.6 of the four highest measured constants, those of Nb₂O₅, SrTa₂O₆, LaLuO₃ and a bismuth borate.", "electronic_dielectric_constant": 2.9, "static_dielectric_constant": 9.44, "mean_born_charges_e": {"Al": 2.7, "O": -1.89, "Si": 3.18, "Y": 3.62}}, "run_times": ["r²SCAN+rVV10 relaxation, perturbation theory with a field and Allen–Feldman sums in our DFT code (98 atoms): 396 s on 16 vCPUs (AMD EPYC)."]}